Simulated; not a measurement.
{"formula": "HfCr5P3", "space_group": "P2_1/m", "property": "orbital make-up of the electronic states", "method": {"name": "r²SCAN, with Löwdin's projections of the states", "program": "our DFT code", "known_error": "In our tests on 61 crystals, our DFT code and VASP agreed within 0.05 eV on a centre and 1 point on a share nine times in ten, but another choice of orbitals often changes a share by 10 to 60% of itself, and typically moves a centre by 0.1 eV, or by 0.3 for an early metal's d and 0.7 for a metal's p."}, "notes": ["Our DFT code projects the states on free atoms' orbitals, made orthogonal by Löwdin's method, and our own script averages over energy, so counts and shares are approximate.", "A shell's centre is the mean energy of the middle 80% of its filled states, over all its element's atoms, and its marks are the means around their 10% and 90% points. Its count includes its share of the bonds, so a formally empty shell has one too.", "Energies are from the Fermi level, and states are counted down to −17 eV. A shell may have gaps between its marks, so its centre is a mean and needn't be a level. Weight in a distant band can pull a mark far out, and the centre too.", "Densities of states are of both spins, and are converged to about 5%, except beside narrow peaks and in dips. Those at the Fermi level are averaged over about 0.1 eV, so beside a steep edge they take in its tail.", "The rest of the states lies in shells that aren't named, such as most elements' outer s, or in no orbital, as between the atoms. Most metals' empty p shells aren't projected on, so their neighbours' counts and shares take in part of that weight.", "These states are calculated without spin–orbit coupling, which would split Hf 5d.", "The remaining notes are on the crystal's structure and ground state.", "r²SCAN puts the magnetic metals Cr, Fe and Co too low in energy beside many of their compounds, so one that has been made can seem unstable, most of all where that element is among its competing phases.", "r²SCAN can give a metal moments that are too large, or that the real one lacks, and can choose the wrong order.", "r²SCAN's large moments on Cr made several metals' volumes over 5% too large in our tests."], "caution": "The crystal's structure or ground state is in some doubt; see the notes after the results.", "structure": {"cell": {"a": 7.163, "b": 3.618, "c": 9.405, "beta": 100.79}, "sites": [["Hf", "2e", 0.1931, 0.25, 0.2783], ["Cr", "2e", 0.0824, 0.25, 0.5836], ["Cr", "2e", 0.3753, 0.25, 0.0053], ["Cr", "2e", 0.4584, 0.25, 0.5812], ["Cr", "2e", 0.6863, 0.25, 0.2273], ["Cr", "2e", 0.8724, 0.25, 0.9943], ["P", "2e", 0.0893, 0.25, 0.8318], ["P", "2e", 0.5731, 0.25, 0.8279], ["P", "2e", 0.7499, 0.25, 0.4963]], "relaxed_in": "r²SCAN", "starting_structure": "a guess, made by putting other elements into another crystal's structure, and relaxing or resizing it with learned potentials"}, "values": {"filled_shells": {"Hf 5d": {"electrons_per_atom": 3.1, "centre_eV": -3.36, "lower_mark_eV": null, "upper_mark_eV": -0.6}, "Cr 3d": {"electrons_per_atom": 5.2, "centre_eV": -2.48, "lower_mark_eV": -5.6, "upper_mark_eV": -0.7}, "P 3p": {"electrons_per_atom": 3.7, "centre_eV": -5.21, "lower_mark_eV": -7.0, "upper_mark_eV": -2.6}}, "states_at_the_fermi_level_per_eV_per_atom": 0.6, "mean_states_per_eV_per_atom_in_ranges_from_the_fermi_level": {"−1.5 to 0 eV": 0.67, "−0.3 to 0 eV": 0.51, "0 to 0.3 eV": 0.56, "0 to 1.5 eV": 0.85}, "shares_at_the_fermi_level_percent": {"Cr 3d": 75, "Hf 5d": 12, "P 3p": 6, "the rest": 7}, "states_at_the_fermi_level_per_eV_per_atom_of_its_element": {"Hf 5d": 0.65, "Cr 3d": 0.81, "P 3p": 0.11}}, "ground_state": {"method": "r²SCAN", "program": "our DFT code", "energy_above_hull_meV_per_atom": 20, "magnetic_order": "antiferromagnetic", "kind_of_order_is_decided_in_this_method": false}, "notes_on_the_results": {"notes": ["Part of Hf 5d lies far down, among the s bands, which pull its lower mark down to −8.9 eV, so that isn't given as a value.", "Within 1.5 eV of the Fermi level the density of states, per eV and atom and averaged over about 0.1 eV, is highest (1.03) at +0.75 eV. Within 1.5 eV of the Fermi level it is lowest (0.43) at −0.25 eV.", "The remaining notes are on the crystal's structure and ground state.", "The magnetic order is undecided, since the lowest states are too close to rank with confidence."]}, "run_times": {"this_property": ["Our DFT code, r²SCAN single point with density of states (18 atoms, 200 k-points, 1,260-point k-mesh for the density of states, spin-polarised): 6.5 min on 16 vCPUs (AMD EPYC)."]}}